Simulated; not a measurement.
{"material": "amorphous SiO₂/largely crystalline HfO₂ with an oxide layer of 50% Bi and 50% Rb", "family": "dipole layers between amorphous silica and largely crystalline hafnia", "design": {"dopant": "Rb", "codopant": "Bi", "share": 50}, "added_cations_1e14_per_cm2": {"Bi": 3.63, "Rb": 3.63}, "method": "Learned potentials made this structure. NEP89 quenched the two films, and PET-MAD relaxed them, and then, with every mass set to 25 u, melted the middle of the stack at 5000 K, held it at 3200 K for 4.5 ps, cooled it to 1400 K in 9 ps and then to 100 K, and relaxed it. r²SCAN at 500 eV (PAW, Γ point, dipole correction) then relaxed it for up to 12 steps, towards 0.12 eV/Å. Atoms tagged 0 stayed where the potentials put them, and those tagged 2 moved as one body. The undoped stacks' and crystalline oxides' values were calculated beforehand in the DFT code, with the same PAW files. A threshold shift is the vacuum step of a blank, which is the same stack with a layer of HfO₂, less this stack's.", "check_against_measurements": "This method missed its check: for six elements, differences between mean shifts were 0.32 V off, where 0.25 was allowed and predicting no change gives 0.44. That supports a large change's direction, and not its size. The other quantities are unchecked. No measured shift was compared for Bi. No measured shift was compared for Rb.", "limits": "There is no silicon channel, gate metal or fixed charge, and the layer was put at the interface by hand. The potentials have no explicit long-range electrostatics. PET-MAD's energies favour large dipoles more than r²SCAN's do, so it probably exaggerates differences between layers. The slab's free faces can set its gap. The melt's height is fixed by an assumed volume for each oxide, which the added thickness mostly repeats.", "note": "This is one small glass. Its step scatters from glass to glass by 0.6 to 1.2 V, depending on the layer, so only the mean of many is a prediction. A state's shares are as the DFT code divides it among the atoms, and another division would give other shares.", "zero_of_the_shifts": "The blank only adds HfO₂ to HfO₂, which should shift nothing, yet its vacuum step lies 0.26 ± 0.05 V from that of the stack with no layer, for an unknown cause. So the zero of these shifts is unsure by about that much, and those from the blank were mostly more negative than the measured ones.", "threshold_shift_of_all_cells_V": {"mean": -1.422, "standard_error": 0.084, "cells": 125, "mean_from_the_stack_with_no_layer": -1.171}, "r2SCAN": {"vacuum_step_hafnia_less_silica_eV": 0.617, "slab_gap_eV": 2.767, "highest_filled_state_shares": {"Si": 0.0, "O": 0.95, "Hf": 0.05, "Bi": 0.0, "Rb": 0.0}, "lowest_empty_state_shares": {"Si": 0.05, "O": 0.44, "Hf": 0.0, "Bi": 0.49, "Rb": 0.01}, "threshold_shift_V": -1.238, "largest_force_left_eV_per_angstrom": 0.061, "dopants": {"Bi": {"effective_coordination_number": 3.38, "oxygen_bond_angstrom": 2.16, "share_of_its_oxygens_on_Si": 0.38, "share_of_its_oxygens_on_Hf": 0.62}, "Rb": {"effective_coordination_number": 6.75, "oxygen_bond_angstrom": 2.883, "share_of_its_oxygens_on_Si": 0.43, "share_of_its_oxygens_on_Hf": 0.64}}, "Si_O_Si_bridges": 43, "oxygens_on_one_Si": 10, "O_O_bonds": 0}, "structure_from_the_learned_potentials": {"cell_angstrom": [10.5, 10.5, 30.0], "elements": "Si O O Si Si O O O O Si O O O Si O Si O Si O O O O Si O Si Si Si Si O O Si O O O Si Si Si Si O O O O Si O O O Si O O O O O O O O Si O O O O O O O O O Si O Si O Si O Si O O O Hf O O Hf O Hf Hf Hf O O Hf Hf O Hf O O O Hf O Hf O O O O O Hf Hf O O Hf O Hf O O O O O O Hf Hf O O Hf O O O O O Hf O Hf O O O Hf O Hf O O O Hf Hf O O Hf O O O O O O Bi Bi O Rb Rb O Rb O Rb Bi Bi O O O", "tags": "0111101011101010110111000111001100110100100001010011111111011110001000012122112121212112222112111121222122111121111221221211222222122112121121211111111111111111", "positions_angstrom": [[6.169, 8.598, 8.734], [1.675, 9.644, 11.886], [10.205, 3.038, 10.123], [0.471, 8.674, 11.411], [7.694, 6.003, 14.41], [3.147, 6.063, 6.974], [2.247, 4.837, 11.187], [7.966, 6.501, 6.231], [5.507, 8.152, 10.135], [8.326, 8.042, 12.322], [7.488, 6.91, 15.713], [3.481, 0.656, 8.394], [6.555, 5.253, 13.536], [1.668, 5.991, 7.665], [6.849, 8.731, 12.428], [1.436, 3.488, 6.365], [2.58, 8.201, 14.054], [6.425, 1.983, 14.865], [7.749, 8.847, 8.925], [5.318, 1.76, 13.603], [5.347, 1.167, 10.39], [1.182, 7.219, 11.601], [9.06, 3.06, 6.711], [9.16, 4.525, 7.355], [2.323, 1.757, 8.582], [9.395, 4.091, 11.048], [5.038, 5.317, 12.926], [1.275, 5.967, 10.556], [2.502, 4.258, 5.352], [5.231, 5.897, 5.574], [8.933, 7.97, 9.526], [7.82, 3.862, 10.777], [0.892, 1.212, 9.103], [1.892, 6.64, 9.144], [5.422, 8.228, 11.735], [9.159, 3.471, 14.239], [6.396, 6.218, 6.718], [2.891, 9.375, 13.002], [6.425, 4.864, 7.656], [9.197, 1.808, 7.744], [7.879, 2.432, 14.134], [5.918, 7.503, 7.574], [6.14, 3.351, 7.078], [2.119, 2.193, 7.029], [5.834, 2.175, 8.148], [2.984, 2.829, 9.721], [3.899, 4.96, 6.002], [4.285, 9.262, 12.198], [10.445, 3.09, 5.771], [4.702, 3.563, 6.329], [3.212, 2.526, 15.075], [2.982, 2.46, 12.365], [10.247, 5.424, 10.642], [8.711, 4.86, 14.92], [4.957, 6.789, 12.263], [3.269, 3.551, 11.177], [4.696, 4.231, 11.7], [8.8, 0.916, 10.176], [7.493, 2.953, 6.196], [4.084, 5.186, 14.209], [8.349, 7.329, 10.888], [10.326, 8.761, 9.917], [2.998, 0.298, 13.803], [9.209, 6.753, 8.562], [0.376, 6.528, 6.744], [5.028, 0.92, 8.813], [9.681, 8.985, 12.407], [9.854, 1.72, 9.227], [5.696, 10.062, 8.313], [9.309, 6.097, 7.114], [1.32, 4.409, 7.725], [3.672, 1.805, 13.732], [7.295, 10.2, 22.83], [6.213, 6.952, 19.988], [2.041, 2.464, 24.596], [5.545, 3.836, 23.12], [7.562, 3.539, 18.938], [1.058, 1.387, 16.95], [3.797, 6.419, 24.223], [5.158, 5.28, 17.355], [2.045, 3.834, 23.123], [1.024, 3.373, 16.899], [9.044, 9.086, 23.123], [6.54, 9.347, 18.084], [5.548, 5.274, 24.646], [7.474, 2.283, 20.533], [9.427, 4.75, 19.236], [7.293, 7.674, 22.639], [0.297, 6.421, 24.223], [0.292, 7.673, 22.638], [9.045, 7.715, 24.596], [1.296, 9.264, 18.441], [9.138, 6.849, 16.977], [5.546, 0.024, 24.646], [3.619, 3.276, 19.926], [5.615, 3.563, 20.64], [0.21, 3.172, 18.791], [9.385, 8.291, 18.272], [2.042, 7.714, 24.598], [6.687, 0.587, 19.901], [2.044, 9.085, 23.124], [7.296, 6.421, 24.222], [3.79, 7.673, 22.64], [4.08, 5.406, 19.86], [0.295, 1.171, 24.221], [0.295, 10.198, 22.832], [0.333, 2.142, 20.587], [1.983, 3.547, 20.95], [2.089, 8.611, 20.898], [0.229, 7.36, 15.76], [0.291, 2.422, 22.636], [2.99, 3.509, 17.863], [3.967, 1.326, 19.592], [4.078, 4.161, 16.07], [7.048, 8.973, 19.971], [9.045, 0.024, 24.646], [3.788, 2.422, 22.637], [6.146, 5.148, 19.054], [0.296, 4.95, 22.833], [2.046, 0.023, 24.647], [3.602, 10.323, 17.407], [5.542, 2.466, 24.592], [10.485, 6.34, 19.886], [4.27, 7.301, 20.595], [2.048, 5.273, 24.648], [3.795, 1.172, 24.221], [9.042, 2.466, 24.592], [3.795, 4.949, 22.833], [5.542, 7.715, 24.594], [9.045, 3.836, 23.12], [9.135, 3.735, 21.015], [7.296, 1.172, 24.219], [3.794, 10.198, 22.833], [9.138, 1.228, 20.274], [1.458, 0.635, 20.343], [5.544, 9.086, 23.122], [2.897, 10.035, 19.524], [7.29, 2.425, 22.636], [7.978, 5.944, 18.425], [0.106, 8.286, 20.027], [9.046, 5.274, 24.646], [8.927, 8.948, 20.882], [7.296, 4.951, 22.83], [5.372, 9.053, 21.054], [2.091, 4.956, 15.887], [6.634, 0.657, 15.718], [7.146, 1.827, 11.287], [1.354, 6.324, 14.391], [9.642, 3.781, 12.673], [8.978, 0.539, 17.508], [0.375, 1.325, 12.705], [8.583, 6.908, 13.4], [5.071, 8.022, 16.238], [3.862, 8.268, 19.012], [2.169, 6.436, 18.106], [5.58, 0.75, 17.851], [1.754, 10.03, 16.48], [5.825, 3.179, 15.753], [10.383, 2.956, 15.12], [10.212, 5.091, 17.318]]}, "structure_after_r2SCAN": {"cell_angstrom": [10.5, 10.5, 30.0], "elements": "Si O O Si Si O O O O Si O O O Si O Si O Si O O O O Si O Si Si Si Si O O Si O O O Si Si Si Si O O O O Si O O O Si O O O O O O O O Si O O O O O O O O O Si O Si O Si O Si O O O Hf O O Hf O Hf Hf Hf O O Hf Hf O Hf O O O Hf O Hf O O O O O Hf Hf O O Hf O Hf O O O O O O Hf Hf O O Hf O O O O O Hf O Hf O O O Hf O Hf O O O Hf Hf O O Hf O O O O O O Bi Bi O Rb Rb O Rb O Rb Bi Bi O O O", "tags": "0111101011101010110111000111001100110100100001010011111111011110001000012122112121212112222112111121222122111121111221221211222222122112121121211111111111111111", "positions_angstrom": [[6.169, 8.598, 8.734], [1.584, 9.681, 11.844], [10.185, 3.075, 10.064], [0.397, 8.69, 11.394], [7.51, 6.033, 14.302], [3.147, 6.063, 6.974], [2.158, 4.829, 11.168], [7.966, 6.501, 6.231], [5.471, 8.166, 10.11], [8.254, 7.986, 12.294], [7.265, 7.027, 15.523], [3.481, 0.656, 8.394], [6.402, 5.341, 13.356], [1.668, 5.991, 7.665], [6.746, 8.599, 12.434], [1.436, 3.488, 6.365], [2.437, 8.194, 13.985], [6.241, 2.011, 14.756], [7.749, 8.847, 8.925], [5.167, 1.775, 13.475], [5.323, 1.175, 10.382], [1.12, 7.242, 11.564], [9.06, 3.06, 6.711], [9.16, 4.525, 7.355], [2.323, 1.757, 8.582], [9.325, 4.111, 10.965], [4.865, 5.329, 12.824], [1.222, 5.979, 10.541], [2.502, 4.258, 5.352], [5.231, 5.897, 5.574], [8.918, 7.965, 9.521], [7.767, 3.855, 10.607], [0.892, 1.212, 9.103], [1.892, 6.64, 9.144], [5.308, 8.198, 11.705], [8.94, 3.511, 14.146], [6.396, 6.218, 6.718], [2.795, 9.371, 12.958], [6.425, 4.864, 7.656], [9.197, 1.808, 7.744], [7.685, 2.453, 13.982], [5.918, 7.503, 7.574], [6.14, 3.351, 7.078], [2.119, 2.193, 7.029], [5.834, 2.175, 8.148], [2.966, 2.868, 9.654], [3.899, 4.96, 6.002], [4.199, 9.267, 12.163], [10.445, 3.09, 5.771], [4.702, 3.563, 6.329], [3.041, 2.526, 14.962], [2.833, 2.429, 12.273], [10.189, 5.447, 10.602], [8.415, 4.838, 14.875], [4.708, 6.775, 12.12], [3.173, 3.544, 11.135], [4.605, 4.198, 11.629], [8.802, 0.935, 10.188], [7.493, 2.953, 6.196], [3.91, 5.182, 14.093], [8.302, 7.304, 10.849], [10.287, 8.779, 9.891], [2.893, 0.286, 13.757], [9.209, 6.753, 8.562], [0.376, 6.528, 6.744], [5.028, 0.92, 8.813], [9.587, 8.964, 12.376], [9.854, 1.72, 9.227], [5.696, 10.062, 8.313], [9.309, 6.097, 7.114], [1.32, 4.409, 7.725], [3.532, 1.797, 13.642], [6.914, 10.357, 22.619], [5.886, 7.022, 19.84], [1.66, 2.622, 24.384], [5.164, 3.993, 22.909], [7.226, 3.594, 18.734], [0.794, 1.427, 16.778], [3.416, 6.577, 24.012], [4.894, 5.347, 17.189], [1.664, 3.992, 22.911], [0.778, 3.404, 16.796], [8.663, 9.244, 22.912], [6.166, 9.366, 17.955], [5.167, 5.432, 24.435], [7.164, 2.371, 20.356], [9.085, 4.801, 19.025], [6.912, 7.832, 22.427], [-0.084, 6.578, 24.012], [-0.089, 7.83, 22.427], [8.664, 7.873, 24.385], [0.975, 9.406, 18.353], [8.874, 6.937, 16.851], [5.166, 0.182, 24.434], [3.319, 3.312, 19.837], [5.311, 3.648, 20.488], [-0.126, 3.209, 18.606], [9.097, 8.386, 18.104], [1.661, 7.872, 24.387], [6.414, 0.658, 19.706], [1.663, 9.242, 22.913], [6.916, 6.578, 24.011], [3.409, 7.83, 22.428], [3.782, 5.43, 19.68], [-0.086, 1.329, 24.009], [-0.086, 10.356, 22.621], [0.036, 2.232, 20.422], [1.631, 3.7, 20.743], [1.701, 8.746, 20.752], [0.014, 7.44, 15.659], [-0.09, 2.58, 22.425], [2.73, 3.53, 17.726], [3.761, 1.38, 19.43], [3.858, 4.176, 15.951], [6.683, 9.045, 19.84], [8.664, 0.182, 24.435], [3.407, 2.58, 22.426], [5.833, 5.214, 18.908], [-0.084, 5.108, 22.622], [1.665, 0.181, 24.436], [3.306, 10.351, 17.316], [5.161, 2.623, 24.38], [10.117, 6.402, 19.706], [3.942, 7.324, 20.439], [1.667, 5.43, 24.436], [3.414, 1.329, 24.01], [8.661, 2.623, 24.381], [3.414, 5.107, 22.621], [5.162, 7.873, 24.383], [8.664, 3.994, 22.909], [8.764, 3.854, 20.811], [6.915, 1.33, 24.008], [3.413, 10.356, 22.622], [8.841, 1.327, 20.142], [1.291, 0.832, 20.212], [5.163, 9.244, 22.91], [2.645, 10.1, 19.426], [6.91, 2.582, 22.424], [7.655, 6.017, 18.227], [-0.236, 8.34, 19.905], [8.665, 5.432, 24.435], [8.576, 9.05, 20.692], [6.915, 5.109, 22.619], [4.937, 9.183, 20.812], [1.878, 4.996, 15.753], [6.46, 0.689, 15.593], [7.12, 1.877, 11.264], [1.108, 6.362, 14.307], [9.471, 3.8, 12.59], [8.699, 0.6, 17.421], [0.244, 1.29, 12.869], [8.556, 6.817, 13.325], [4.773, 8.028, 16.116], [3.446, 8.231, 18.86], [1.819, 6.427, 17.999], [5.279, 0.805, 17.724], [1.463, 10.04, 16.393], [5.636, 3.235, 15.6], [10.177, 3.019, 15.003], [9.943, 5.17, 17.153]]}, "run_times": ["melt and quench of 2 cells with the learned potential PET-MAD, 64 runs (160 atoms): 1,852 to 6,949 s each on 4 vCPUs (AMD EPYC, Intel Xeon).", "r²SCAN relaxation, 125 runs (160 atoms): 99 to 931 s each on 16 vCPUs (AMD EPYC, Intel Xeon).", "HSE06 single point, 3 runs (160 atoms): 389 to 431 s each on 16 vCPUs (AMD EPYC)."]}